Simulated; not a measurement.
{"formula": "RbK2BiBr6", "space_group": "R3", "property": "relaxed structure and formation energy", "method": {"name": "r²SCAN+rVV10", "program": "dft"}, "notes": ["A learned potential took the relaxation's first steps, and DFT finished it. No distortion of lower symmetry was looked for, except any that an order of spins or orbitals brings, so the crystal may be unstable against one.", "The values with spin–orbit coupling rest on a further run, with no atom moved. All the others leave it out. In our tests on four compounds of Pb, formation energies lay 0.12 eV per atom below measured enthalpies on average without the coupling, and 0.03 below with it.", "The hull is built from a list of measured and predicted phases of these elements, in the same method. Most of those were relaxed by a learned potential and then loosely by DFT, which in a few left the potential's cell as it was.", "Without spin–orbit coupling, which lowers free atoms of Tl, Pb, Bi and Po, the cohesive energy is too high.", "A label such as K1 counts that element's sites, in the structure's order.", "The formation energy is relative to bcc Rb, bcc K, rhombohedral Bi and solid Br₂.", "Without spin–orbit coupling, the gap in r²SCAN+rVV10 of a compound of Pb, Bi or Po can be far wider than the real one, as it is in PbTe and Bi₂Te₃.", "With spin–orbit coupling a gap in r²SCAN+rVV10 is usually too narrow, so it needn't be nearer the real one than the gap without."], "values": {"formation_energy_eV_per_atom": -1.516, "energy_above_hull_meV_per_atom": 45, "cohesive_energy_eV_per_atom": 2.93, "band_gap_eV": 4.1, "gap_is_direct": false, "least_direct_gap_eV": 4.12, "density_g_per_cm3": 3.61, "volume_Å3_per_atom": 39.22, "magnetic_order": "none", "formation_energy_with_spin_orbit_eV_per_atom": -1.476, "band_gap_with_spin_orbit_eV": 2.97, "least_direct_gap_with_spin_orbit_eV": 2.98, "dimensions_of_bonding": 3, "is_polar": true, "nearest_neighbours_Å": {"Bi–Br": 2.86, "K–Br": 3.21, "Rb–Br": 3.3}, "neighbours": {"Rb": "6 Br (3 at 3.30 and 3 at 3.43 Å) [RbBr₆ octahedron, angles 84 to 104°]", "K1": "6 Br (3 at 3.21 and 3 at 3.33 Å) [KBr₆ octahedron, angles 74 to 105°]", "K2": "6 Br (3 at 3.25 and 3 at 3.34 Å) [KBr₆ octahedron, angles 71 to 110°]", "Bi": "6 Br (3 at 2.86 and 3 at 2.89 Å) [BiBr₆ octahedron, angles 85 to 95°]", "Br1": "1 Bi at 2.89 Å, 2 K at 3.25 and 3.33 Å and 1 Rb at 3.43 Å", "Br2": "1 Bi at 2.86 Å, 2 K at 3.21 and 3.34 Å and 1 Rb at 3.30 Å"}, "lowest_mixture_of_other_formulas": [{"formula": "K2BiBr5", "space_group": "Pnma", "share_of_atoms": 0.533, "formation_energy_eV_per_atom": -1.449, "structure_is_by_analogy": true}, {"formula": "Rb3BiBr6", "space_group": "Pnma", "share_of_atoms": 0.333, "formation_energy_eV_per_atom": -1.574, "structure_is_from": "the Materials Project"}, {"formula": "KBr", "space_group": "Fm-3m", "share_of_atoms": 0.133, "formation_energy_eV_per_atom": -1.979, "structure_is_from": "the Materials Project"}], "energy_above_that_mixture_meV_per_atom": 45}, "structure": {"cell": {"a": 8.125, "c": 20.581}, "sites": [["Rb", "3a", 0, 0, 0], ["K", "3a", 0, 0, 0.2054], ["K", "3a", 0, 0, 0.7219], ["Bi", "3a", 0, 0, 0.5142], ["Br", "9b", 0.052, 0.3478, 0.1065], ["Br", "9b", 0.0616, 0.6725, 0.2676]], "relaxed_in": "r²SCAN+rVV10", "before_relaxation": {"source": "a calculated one from the Alexandria database", "space_group": "R3", "cell": {"a": 8.243, "c": 21.556}, "sites": [["Rb", "3a", 0, 0, 0], ["K", "3a", 0, 0, 0.2033], ["K", "3a", 0, 0, 0.7161], ["Bi", "3a", 0, 0, 0.5125], ["Br", "9b", 0.0535, 0.3519, 0.107], ["Br", "9b", 0.0598, 0.6667, 0.2627]]}}, "notes_on_the_results": {"notes": ["Another structure of this formula, one from the Materials Project in space group Fm-3m, lies 116 meV per atom above the crystal.", "No moments survive from a start with parallel spins.", "The band gap is indirect, from the zone-boundary point k = (0, 0, 1.5) to the zone-boundary point k = (0.5, 0, 0.5). The least direct gap lies at the zone-boundary point k = (0.5, 0, 0.5). Here k is in the reciprocal axes of the conventional cell."], "on_the_method": {"known_error": "On compounds with a large volume per atom in our tests, it missed measured formation enthalpies by 0.06 eV per atom and volumes by 1.7% on average. Its competing phases and elements may have used any of our builds. Put on one zero, their energies agreed within 0.13 meV per atom in nine of ten, but about one magnetic run in fifty ended in another state."}}, "run_times": {"relaxation_and_ground_state": ["The learned potential PET-MAD, first guess at the structure, which DFT may not use (10 atoms): 20 s on 4 vCPUs (Intel Xeon).", "r²SCAN+rVV10 single point, 2 runs (10 atoms): 5 s (16 k-points) and 11 s (3×3×3 k-mesh, spin-polarised) on 4 vCPUs (AMD EPYC).", "r²SCAN+rVV10 relaxation (10 atoms, 3×3×3 k-mesh, 7 steps): 15 s on 4 vCPUs (AMD EPYC).", "r²SCAN+rVV10 relaxation (10 atoms, 100 k-points, 2 steps): 7 s on 16 vCPUs (Intel Xeon).", "r²SCAN+rVV10 single point with band energies, 2 runs (10 atoms, 3×3×3 k-mesh): 9 s (bands at 44 k-points) and 10 s (bands at 35 k-points) on 16 vCPUs (Intel Xeon).", "r²SCAN+rVV10+SOC single point with band energies, 2 runs (10 atoms, 16 k-points): 11 s (bands at 7 k-points) and 12 s (with a search for the band edges over many further k-points) on 16 vCPUs (Intel Xeon).", "Together these used 16 vCPU-minutes."]}}